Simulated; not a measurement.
{"formula": "Sr2GdSbO6", "space_group": "P2_1/c", "property": "infrared spectrum", "method": {"name": "r²SCAN, from the harmonic vibrations at Γ and the Born charges, with those charges from Berry phases, and with the electronic permittivity in HSE06", "program": "dft", "known_error": "In our tests of r²SCAN on 200 measured infrared and Raman lines of 41 crystals, half of the frequencies were within 1.6% and nine in ten within 7%, soft ones worst, but no intensity was compared with a measurement; none of those tests was on a magnet."}, "notes": ["In our tests HSE06's electronic permittivity was 5% below the measured one in MnO, and 7 to 25% below PBEsol+U's in four oxides.", "By symmetry, the optical modes are 12Ag + 12Bg, seen in Raman spectra alone; and 17Au + 16Bu, seen in infrared spectra alone.", "Only a few kinds of bond are examined in naming a mode's motion, so it may also stretch others.", "The lines are at their harmonic, transverse frequencies. Stability away from Γ wasn't calculated. Intensities are areas, averaged over directions and for a mole of the formula as it's written. A relative one has the largest as 100, and is null where symmetry forbids the line. Brackets give the direction of the field that is absorbed. Only the main shares of the kinetic energy are given.", "The values leave out spin–orbit coupling.", "The remaining notes are on the crystal's structure and ground state.", "The gap in r²SCAN is typically 20 to 30% too narrow, by our tests.", "r²SCAN can choose the wrong magnetic order, or give one to a crystal that really has none."], "caution": "Some of these results are doubtful; see the notes after them.", "structure": {"cell": {"a": 5.841, "b": 5.915, "c": 10.124, "beta": 124.95}, "sites": [["Sr", "4e", 0.2594, 0.0367, 0.7504], ["Gd", "2a", 0, 0, 0], ["Sb", "2d", 0.5, 0, 0.5], ["O", "4e", 0.1863, 0.0241, 0.2674], ["O", "4e", 0.27, 0.6962, 0.0414], ["O", "4e", 0.3525, 0.2275, 0.0449]], "relaxed_in": "r²SCAN", "starting_structure": "a calculated one from the Open Quantum Materials Database"}, "values": {"infrared_active_lines": 33, "strongest_line_cm-1": 352, "its_intensity_km_per_mol": 990, "total_intensity_km_per_mol": 7879, "highest_polar_longitudinal_frequency_cm-1": 708, "lines": [{"frequency_cm-1": 86, "symmetry": "Au (∥ b)", "relative_intensity": 0, "raman_active": false, "kinetic_energy": "Sr 39%, Gd 37%"}, {"frequency_cm-1": 90, "symmetry": "Bu (⊥ b)", "relative_intensity": 1, "raman_active": false, "kinetic_energy": "Gd 52%, Sr 38%"}, {"frequency_cm-1": 100, "symmetry": "Au (∥ b)", "relative_intensity": 3, "raman_active": false, "kinetic_energy": "Sr 72%, Gd 17%"}, {"frequency_cm-1": 103, "symmetry": "Ag", "relative_intensity": null, "raman_active": true, "kinetic_energy": "Sr 81%, O 19%"}, {"frequency_cm-1": 110, "symmetry": "Bu (⊥ b)", "relative_intensity": 10, "raman_active": false, "kinetic_energy": "Sr 37%, Sb 34%, O 25%"}, {"frequency_cm-1": 112, "symmetry": "Ag", "relative_intensity": null, "raman_active": true, "kinetic_energy": "Sr 58%, O 42%"}, {"frequency_cm-1": 114, "symmetry": "Bg", "relative_intensity": null, "raman_active": true, "kinetic_energy": "Sr 92%"}, {"frequency_cm-1": 121, "symmetry": "Au (∥ b)", "relative_intensity": 3, "raman_active": false, "kinetic_energy": "Sr 54%, Sb 23%"}, {"frequency_cm-1": 124, "symmetry": "Ag", "relative_intensity": null, "raman_active": true, "kinetic_energy": "Sr 91%"}, {"frequency_cm-1": 127, "symmetry": "Au (∥ b)", "relative_intensity": 0, "raman_active": false, "kinetic_energy": "Gd 74%, Sb 20%"}, {"frequency_cm-1": 131, "symmetry": "Bu (⊥ b)", "relative_intensity": 17, "raman_active": false, "kinetic_energy": "Sr 60%, Gd 19%"}, {"frequency_cm-1": 140, "symmetry": "Bg", "relative_intensity": null, "raman_active": true, "kinetic_energy": "Sr 96%"}, {"frequency_cm-1": 144, "symmetry": "Au (∥ b)", "relative_intensity": 15, "raman_active": false, "kinetic_energy": "Sr 62%, Gd 16%"}, {"frequency_cm-1": 145, "symmetry": "Bu (⊥ b)", "relative_intensity": 13, "raman_active": false, "kinetic_energy": "Sr 61%, Gd 19%"}, {"frequency_cm-1": 147, "symmetry": "Bg", "relative_intensity": null, "raman_active": true, "kinetic_energy": "O 77%, Sr 23%", "motion": "turns SbO₆ groups"}, {"frequency_cm-1": 150, "symmetry": "Bg", "relative_intensity": null, "raman_active": true, "kinetic_energy": "Sr 75%, O 25%"}, {"frequency_cm-1": 162, "symmetry": "Bg", "relative_intensity": null, "raman_active": true, "kinetic_energy": "O 99%", "motion": "turns SbO₆ groups"}, {"frequency_cm-1": 173, "symmetry": "Ag", "relative_intensity": null, "raman_active": true, "kinetic_energy": "Sr 56%, O 44%"}, {"frequency_cm-1": 176, "symmetry": "Au (∥ b)", "relative_intensity": 19, "raman_active": false, "kinetic_energy": "Sb 36%, O 31%, Gd 30%", "motion": "shifts SbO₆ groups"}, {"frequency_cm-1": 185, "symmetry": "Bu (⊥ b)", "relative_intensity": 42, "raman_active": false, "kinetic_energy": "Gd 59%, O 26%"}, {"frequency_cm-1": 186, "symmetry": "Bu (⊥ b)", "relative_intensity": 49, "raman_active": false, "kinetic_energy": "Gd 47%, O 31%, Sb 21%"}, {"frequency_cm-1": 194, "symmetry": "Au (∥ b)", "relative_intensity": 28, "raman_active": false, "kinetic_energy": "Gd 42%, Sb 29%, O 29%"}, {"frequency_cm-1": 199, "symmetry": "Bu (⊥ b)", "relative_intensity": 11, "raman_active": false, "kinetic_energy": "O 31%, Gd 29%, Sr 24%"}, {"frequency_cm-1": 206, "symmetry": "Au (∥ b)", "relative_intensity": 1, "raman_active": false, "kinetic_energy": "O 42%, Gd 27%, Sr 23%"}, {"frequency_cm-1": 209, "symmetry": "Ag", "relative_intensity": null, "raman_active": true, "kinetic_energy": "O 92%", "motion": "turns SbO₆ groups"}, {"frequency_cm-1": 247, "symmetry": "Au (∥ b)", "relative_intensity": 1, "raman_active": false, "kinetic_energy": "O 83%", "motion": "bends SbO₆ groups"}, {"frequency_cm-1": 253, "symmetry": "Ag", "relative_intensity": null, "raman_active": true, "kinetic_energy": "O 96%", "motion": "turns SbO₆ groups"}, {"frequency_cm-1": 255, "symmetry": "Au (∥ b)", "relative_intensity": 0, "raman_active": false, "kinetic_energy": "O 86%", "motion": "bends SbO₆ groups"}, {"frequency_cm-1": 256, "symmetry": "Bg", "relative_intensity": null, "raman_active": true, "kinetic_energy": "O 89%", "motion": "turns SbO₆ groups"}, {"frequency_cm-1": 269, "symmetry": "Bu (⊥ b)", "relative_intensity": 4, "raman_active": false, "kinetic_energy": "O 83%", "motion": "bends SbO₆ groups"}, {"frequency_cm-1": 272, "symmetry": "Bu (⊥ b)", "relative_intensity": 4, "raman_active": false, "kinetic_energy": "O 84%", "motion": "bends SbO₆ groups"}, {"frequency_cm-1": 301, "symmetry": "Au (∥ b)", "relative_intensity": 18, "raman_active": false, "kinetic_energy": "O 92%", "motion": "bends SbO₆ groups"}, {"frequency_cm-1": 323, "symmetry": "Bu (⊥ b)", "relative_intensity": 5, "raman_active": false, "kinetic_energy": "O 79%, Sb 18%", "motion": "bends SbO₆ groups"}, {"frequency_cm-1": 328, "symmetry": "Au (∥ b)", "relative_intensity": 74, "raman_active": false, "kinetic_energy": "O 50%, Sb 47%", "motion": "bends SbO₆ groups"}, {"frequency_cm-1": 340, "symmetry": "Ag", "relative_intensity": null, "raman_active": true, "kinetic_energy": "O 99%", "motion": "bends SbO₆ groups"}, {"frequency_cm-1": 342, "symmetry": "Bu (⊥ b)", "relative_intensity": 83, "raman_active": false, "kinetic_energy": "O 64%, Sb 33%", "motion": "bends SbO₆ groups"}, {"frequency_cm-1": 352, "symmetry": "Bu (⊥ b)", "relative_intensity": 100, "raman_active": false, "kinetic_energy": "O 66%, Sb 32%", "motion": "bends SbO₆ groups"}, {"frequency_cm-1": 366, "symmetry": "Bg", "relative_intensity": null, "raman_active": true, "kinetic_energy": "O 98%", "motion": "bends SbO₆ groups"}, {"frequency_cm-1": 371, "symmetry": "Bu (⊥ b)", "relative_intensity": 4, "raman_active": false, "kinetic_energy": "O 67%, Sb 26%", "motion": "bends SbO₆ groups"}, {"frequency_cm-1": 383, "symmetry": "Au (∥ b)", "relative_intensity": 1, "raman_active": false, "kinetic_energy": "O 69%, Sb 26%", "motion": "bends SbO₆ groups"}, {"frequency_cm-1": 393, "symmetry": "Bg", "relative_intensity": null, "raman_active": true, "kinetic_energy": "O 99%", "motion": "bends SbO₆ groups"}, {"frequency_cm-1": 401, "symmetry": "Ag", "relative_intensity": null, "raman_active": true, "kinetic_energy": "O 100%", "motion": "bends SbO₆ groups"}, {"frequency_cm-1": 405, "symmetry": "Ag", "relative_intensity": null, "raman_active": true, "kinetic_energy": "O 100%", "motion": "bends SbO₆ groups"}, {"frequency_cm-1": 434, "symmetry": "Bg", "relative_intensity": null, "raman_active": true, "kinetic_energy": "O 100%", "motion": "bends SbO₆ groups"}, {"frequency_cm-1": 449, "symmetry": "Au (∥ b)", "relative_intensity": 2, "raman_active": false, "kinetic_energy": "O 79%, Sb 16%", "motion": "bends SbO₆ groups"}, {"frequency_cm-1": 549, "symmetry": "Ag", "relative_intensity": null, "raman_active": true, "kinetic_energy": "O 100%", "motion": "stretches Sb–O antisymmetrically"}, {"frequency_cm-1": 553, "symmetry": "Bg", "relative_intensity": null, "raman_active": true, "kinetic_energy": "O 100%", "motion": "stretches Sb–O antisymmetrically"}, {"frequency_cm-1": 554, "symmetry": "Ag", "relative_intensity": null, "raman_active": true, "kinetic_energy": "O 100%", "motion": "stretches Sb–O antisymmetrically"}, {"frequency_cm-1": 580, "symmetry": "Bu (⊥ b)", "relative_intensity": 14, "raman_active": false, "kinetic_energy": "O 94%", "motion": "stretches Sb–O antisymmetrically"}, {"frequency_cm-1": 581, "symmetry": "Au (∥ b)", "relative_intensity": 26, "raman_active": false, "kinetic_energy": "O 93%", "motion": "stretches Sb–O antisymmetrically"}, {"frequency_cm-1": 585, "symmetry": "Au (∥ b)", "relative_intensity": 59, "raman_active": false, "kinetic_energy": "O 94%", "motion": "stretches Sb–O antisymmetrically"}, {"frequency_cm-1": 591, "symmetry": "Bu (⊥ b)", "relative_intensity": 88, "raman_active": false, "kinetic_energy": "O 94%", "motion": "stretches Sb–O antisymmetrically"}, {"frequency_cm-1": 595, "symmetry": "Au (∥ b)", "relative_intensity": 17, "raman_active": false, "kinetic_energy": "O 94%", "motion": "stretches Sb–O antisymmetrically"}, {"frequency_cm-1": 598, "symmetry": "Bu (⊥ b)", "relative_intensity": 83, "raman_active": false, "kinetic_energy": "O 95%", "motion": "stretches Sb–O antisymmetrically"}, {"frequency_cm-1": 683, "symmetry": "Bg", "relative_intensity": null, "raman_active": true, "kinetic_energy": "O 99%", "motion": "stretches Sb–O antisymmetrically"}, {"frequency_cm-1": 717, "symmetry": "Bg", "relative_intensity": null, "raman_active": true, "kinetic_energy": "O 100%", "motion": "stretches Sb–O symmetrically"}, {"frequency_cm-1": 729, "symmetry": "Ag", "relative_intensity": null, "raman_active": true, "kinetic_energy": "O 100%", "motion": "stretches Sb–O symmetrically"}]}, "ground_state": {"method": "r²SCAN", "program": "dft", "energy_above_hull_meV_per_atom": 0, "magnetic_order": "antiferromagnetic", "kind_of_order_is_decided_in_this_method": false}, "notes_on_the_results": {"notes": ["The second strongest line, at 591 cm⁻¹, is 88% as strong as the strongest, so a small error could make them change places.", "The Born charges, as means over directions and each element's atoms, are 2.47 for Sr, 4.17 for Gd, 4.94 for Sb and −2.34 for O. A line's dipole needn't follow from the mean Born charges, since their principal values run from −3.34 to −1.75 for O.", "The remaining notes are on the crystal's structure and ground state.", "Learned potentials relaxed some other structures of this formula and put them higher, and DFT didn't calculate them, so one may still be lower.", "The magnetic order is undecided, since the lowest states are too close to rank with confidence.", "The gap depends on the order: in r²SCAN and on the same k-points, another state, with a net moment of 7.0 μB per formula unit, has a gap that is 0.17 eV narrower."]}, "run_times": {"this_property": ["r²SCAN finite-difference Γ-point phonons with their ground state (20 atoms, 36 k-points, spin-polarised): 9.5 min on 16 vCPUs (AMD EPYC).", "r²SCAN single point with Berry-phase polarisation, 31 runs (20 atoms, 48 k-points, spin-polarised): 11 to 22 s each on 16 vCPUs (AMD EPYC), summing to 9.1 min.", "HSE06 single point (20 atoms, 8 k-points, spin-polarised): 24 s on 16 vCPUs (AMD EPYC).", "HSE06 DFPT permittivity and Born charges with their ground state (20 atoms, 8 k-points, further k-points of its own for the field's response, spin-polarised): 8.3 min on 16 vCPUs (AMD EPYC).", "Together these used 7.3 vCPU-hours."]}}